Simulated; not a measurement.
{"formula": "Nb3AuGa", "space_group": "P2_13", "property": "orbital make-up of the electronic states", "method": {"name": "r²SCAN, with Löwdin's projections of the states", "program": "our DFT code", "known_error": "In our tests on 61 crystals, our DFT code and VASP agreed within 0.05 eV on a centre and 1 point on a share nine times in ten, but another choice of orbitals often changes a share by 10 to 60% of itself, and typically moves a centre by 0.1 eV, or by 0.3 for an early metal's d and 0.7 for a metal's p."}, "notes": ["Our DFT code projects the states on free atoms' orbitals, made orthogonal by Löwdin's method, and our own script averages over energy, so counts and shares are approximate.", "A shell's centre is the mean energy of the middle 80% of its filled states, over all its element's atoms, and its marks are the means around their 10% and 90% points. Its count includes its share of the bonds, so a formally empty shell has one too.", "Energies are from the Fermi level, and states are counted down to −12 eV, or −17 for Nb 4d, Ga 4s and Ga 4p. A shell may have gaps between its marks, so its centre is a mean and needn't be a level. Weight in a distant band can pull a mark far out, and the centre too.", "Densities of states are of both spins, and are converged to about 5%, except beside narrow peaks and in dips. Those at the Fermi level are averaged over about 0.1 eV, so beside a steep edge they take in its tail.", "The rest of the states lies in shells that aren't named, such as most elements' outer s, or in no orbital, as between the atoms. Most metals' empty p shells aren't projected on, so their neighbours' counts and shares take in part of that weight.", "These states are calculated without spin–orbit coupling, which would split Au 5d."], "structure": {"cell": {"a": 6.988}, "sites": [["Nb", "12b", 0.0436, 0.1324, 0.7972], ["Au", "4a", 0.5648, 0.5648, 0.5648], ["Ga", "4a", 0.1861, 0.1861, 0.1861]], "relaxed_in": "r²SCAN", "starting_structure": "a calculated one from the Open Quantum Materials Database"}, "values": {"filled_shells": {"Nb 4d": {"electrons_per_atom": 4.3, "centre_eV": -1.93, "lower_mark_eV": -5.2, "upper_mark_eV": -0.5}, "Au 5d": {"electrons_per_atom": 9.4, "centre_eV": -5.93, "lower_mark_eV": -6.6, "upper_mark_eV": -4.0}, "Ga 4s": {"electrons_per_atom": 1.1, "centre_eV": -7.56, "lower_mark_eV": -9.3, "upper_mark_eV": -3.1}, "Ga 4p": {"electrons_per_atom": 2.5, "centre_eV": -3.43, "lower_mark_eV": -6.6, "upper_mark_eV": -1.0}}, "states_at_the_fermi_level_per_eV_per_atom": 0.4, "mean_states_per_eV_per_atom_in_ranges_from_the_fermi_level": {"−1.5 to 0 eV": 0.92, "−0.3 to 0 eV": 0.7, "0 to 0.3 eV": 0.65, "0 to 1.5 eV": 0.61}, "shares_at_the_fermi_level_percent": {"Nb 4d": 80, "Ga 4p": 7, "Au 5d": 5, "the rest": 7}, "states_at_the_fermi_level_per_eV_per_atom_of_its_element": {"Nb 4d": 0.54, "Au 5d": 0.096, "Ga 4s": 0.01, "Ga 4p": 0.14}}, "ground_state": {"method": "r²SCAN", "program": "our DFT code", "energy_above_hull_meV_per_atom": 88, "magnetic_order": "none"}, "notes_on_the_results": {"notes": ["Within 1.5 eV of the Fermi level the density of states, per eV and atom and averaged over about 0.1 eV, is highest (1.44) at −1.35 eV. It stays above half of that from −2.73 to −0.58 eV, which reaches beyond those 1.5 eV. Within 1.5 eV of the Fermi level it is lowest (0.40) at the Fermi level."]}, "run_times": {"this_property": ["Our DFT code, r²SCAN single point with density of states (20 atoms, 5×5×5 k-mesh, 10×10×10 k-mesh for the density of states): 1.7 min on 16 vCPUs (Intel Xeon)."]}}